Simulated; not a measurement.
{"series": "Crystals of Ga2 with 4 ligands bound by 1 C, 2 ligands bound by 1 O to 2 metal atoms", "what_changes": "the ligands, or the crystal's form", "about": "These values are gathered from the members' own records, and the series may have further members that aren't given here. A pair of members is compared in the methods that have both. The methods disagree on it if two put it in opposite orders, each by more than any stated margin, and it's otherwise too close to tell if one is within that margin. Signs are counted likewise. A percentage is null where the mean size is within the margin. Agreement between methods doesn't show that they're right.", "quantities": [{"quantity": "the static energy of sublimation, in kJ/mol", "methods_and_checks": ["Plane-wave PAW DFT in VASP 6.6.1, at 520 eV, without spin–orbit coupling. rev-vdW-DF2 relaxed the crystal, with its cell and in its starting symmetry unless a mode at Γ proved clearly unstable, and the free molecule. r²SCAN-D4, r²SCAN+rVV10 and, in all but the dearest crystals, PBE0-D4 are single points on those structures. The compound is taken to stay this crystal and to evaporate whole: melting, other crystal forms, the loss of a ligand and decomposition weren't calculated, so a value doesn't show that it can be sublimed. In a check against measurements, rev-vdW-DF2 met our marks for enthalpies and temperatures, but missed our mark for changes between like compounds. They're mostly halides, carbonyls, cyclopentadienyls and β-diketonates, with no amide or alkoxide. Some vibrations, single points and gases' shapes were redone after its first scores. On 69 measured crystals the enthalpy's mean error was 13% in rev-vdW-DF2, 13% in r²SCAN-D4, 19% in r²SCAN+rVV10 and 11% in PBE0-D4, with biases of +8%, +3%, +17% and +3%. Part of that is the measurements', as two of one compound differ by 13% on average, in the 39 that have several. In rev-vdW-DF2 the change between 92 like pairs was off by 14 kJ/mol (81% of its mean size), with the right sign in 40 of the 53 changes of 10 kJ/mol or more. On 29, the kelvins at which a measured pressure is reached were off by 8%, 12%, 8% and 12%, in that order of methods, and the pressures by a mean 1.0, 1.6, 1.0 and 1.7 powers of ten. For the 16 metal-organics, hypothetical packings included, log10 of the calculated pressure over the measured one averaged +1.2, +1.9, +0.1 and +2.4, and 9 M(acac)3's entropies of sublimation were 12 to 20% too high, which r²SCAN+rVV10's high enthalpies offset. Hypothetical packings were off by 24% in 25 enthalpies and 15% in 6 temperatures, in rev-vdW-DF2. The worst temperature, ZrBr4's, was off by -44%."], "members": [{"member": "Ga2(C4H7O3)2(Me)4 (C4H7O3 is COC(=O)C(C)[O-]; Me is [CH3-]) in P2_1, COD 4065751", "rev-vdW-DF2": 118.8, "r²SCAN-D4": 114.3, "r²SCAN+rVV10": 127.1, "PBE0-D4": 110.9}, {"member": "Ga2(C4H7O3)2(Me)4 (C4H7O3 is COC(=O)C(C)[O-]; Me is [CH3-]) in P2_1/c, COD 1542282", "rev-vdW-DF2": 140.6, "r²SCAN-D4": 136.0, "r²SCAN+rVV10": 150.2, "PBE0-D4": 132.7}, {"member": "Ga2(mmp)2(Me)4 (mmp is COCC(C)(C)[O-]; Me is [CH3-]) in P2_1/c, hypothetical, packed as its analogue in COD 4339028", "rev-vdW-DF2": 118.0, "r²SCAN-D4": 110.4, "r²SCAN+rVV10": 124.7, "PBE0-D4": 105.4}, {"member": "Ga2(C6H14NO)2(Me)4 (C6H14NO is CC(C)N([O-])C(C)C; Me is [CH3-]) in P-1, hypothetical, packed as its analogue in COD 7013677", "rev-vdW-DF2": 129.5, "r²SCAN-D4": 115.0, "r²SCAN+rVV10": 131.3, "PBE0-D4": 110.3}, {"member": "Ga2(C8H14BO)2(Me)4 (C8H14BO is [O-]B1C2CCCC1CCC2; Me is [CH3-]) in Ibam, COD 4322207", "rev-vdW-DF2": 144.8, "r²SCAN-D4": 130.3, "r²SCAN+rVV10": 146.1, "PBE0-D4": 130.1}, {"member": "Ga2(C7H17N2O)2(Me)4 (C7H17N2O is CN(C)CC([O-])CN(C)C; Me is [CH3-]) in P-1, hypothetical, packed as its analogue in COD 4339029", "rev-vdW-DF2": 138.9, "r²SCAN-D4": 129.1, "r²SCAN+rVV10": 149.3, "PBE0-D4": 117.4}, {"member": "Ga2(C6H14NO)2(tBu)4 (C6H14NO is CC(C)(C)NCC[O-]; tBu is C[C-](C)C) in P2_1/c, COD 7004760", "rev-vdW-DF2": 163.2, "r²SCAN-D4": 143.1, "r²SCAN+rVV10": 167.8, "PBE0-D4": 132.1}, {"member": "Ga2(CH2SiMe3)4(OiPr)2 (CH2SiMe3 is C[Si](C)(C)[CH2-]; OiPr is CC(C)[O-]) in P-1, hypothetical, packed as its analogue in COD 4064161", "rev-vdW-DF2": 161.9, "r²SCAN-D4": 141.6, "r²SCAN+rVV10": 159.2, "PBE0-D4": 141.0}, {"member": "Ga2(C7H16NO)2(tBu)4 (C7H16NO is CC(C)(C)NCCC[O-]; tBu is C[C-](C)C) in C2/c, COD 7004764", "rev-vdW-DF2": 182.3, "r²SCAN-D4": 160.1, "r²SCAN+rVV10": 187.4, "PBE0-D4": 147.8}, {"member": "Ga2(C8H14BO)2(tBu)4 (C8H14BO is [O-]B1C2CCCC1CCC2; tBu is C[C-](C)C) in P1, COD 4322209", "rev-vdW-DF2": 186.0, "r²SCAN-D4": 164.0, "r²SCAN+rVV10": 194.7, "PBE0-D4": 147.7}, {"member": "Ga2(CH2SiMe3)4(OSiMe3)2 (CH2SiMe3 is C[Si](C)(C)[CH2-]; OSiMe3 is C[Si](C)(C)[O-]) in P-1, hypothetical, packed as its analogue in COD 2001514", "rev-vdW-DF2": 160.9, "r²SCAN-D4": 139.2, "r²SCAN+rVV10": 155.0, "PBE0-D4": 141.1}, {"member": "Ga2(C4H11OSi)2(CH2SiMe3)4 (C4H11OSi is C[Si](C)(C)C[O-]; CH2SiMe3 is C[Si](C)(C)[CH2-]) in P-1, COD 2001513", "rev-vdW-DF2": 169.4, "r²SCAN-D4": 146.0, "r²SCAN+rVV10": 163.1, "PBE0-D4": 148.9}, {"member": "Ga2(C12H27O4Si)2(Me)4 (C12H27O4Si is CC(C)(C)O[Si]([O-])(OC(C)(C)C)OC(C)(C)C; Me is [CH3-]) in Pnn2, hypothetical, packed as its analogue in COD 4079030", "rev-vdW-DF2": 160.1, "r²SCAN-D4": 135.3, "r²SCAN+rVV10": 158.6, "PBE0-D4": 134.1}], "agreement": {"margin": 2.0, "all methods": {"on_each_member's_sign": {"agree": 13, "disagree": 0}, "on_each_pair's_order": {"agree": 60, "disagree": 6, "too_close_to_tell": 12}}, "r²SCAN-D4 against rev-vdW-DF2": {"on_each_member's_sign": {"agree": 13, "disagree": 0}, "on_each_pair's_order": {"agree": 68, "disagree": 1, "too_close_to_tell": 9}, "mean_difference": -16.2, "mean_absolute_difference_as_percent_of_the_mean_size": 10.6, "mean_absolute_difference_in_changes_between_members_as_percent_of_their_mean_size": 32.6}, "r²SCAN+rVV10 against rev-vdW-DF2": {"on_each_member's_sign": {"agree": 13, "disagree": 0}, "on_each_pair's_order": {"agree": 69, "disagree": 3, "too_close_to_tell": 6}, "mean_difference": 3.08, "mean_absolute_difference_as_percent_of_the_mean_size": 3.7, "mean_absolute_difference_in_changes_between_members_as_percent_of_their_mean_size": 26.2}, "PBE0-D4 against rev-vdW-DF2": {"on_each_member's_sign": {"agree": 13, "disagree": 0}, "on_each_pair's_order": {"agree": 62, "disagree": 2, "too_close_to_tell": 14}, "mean_difference": -21.1, "mean_absolute_difference_as_percent_of_the_mean_size": 13.9, "mean_absolute_difference_in_changes_between_members_as_percent_of_their_mean_size": 42.2}}}, {"quantity": "the temperature at which the crystal's vapour pressure is 133 Pa, in K", "methods_and_checks": ["Plane-wave PAW DFT in VASP 6.6.1, at 520 eV, without spin–orbit coupling. rev-vdW-DF2 relaxed the crystal, with its cell and in its starting symmetry unless a mode at Γ proved clearly unstable, and the free molecule. r²SCAN-D4, r²SCAN+rVV10 and, in all but the dearest crystals, PBE0-D4 are single points on those structures. The compound is taken to stay this crystal and to evaporate whole: melting, other crystal forms, the loss of a ligand and decomposition weren't calculated, so a value doesn't show that it can be sublimed. Every method shares rev-vdW-DF2's harmonic vibrations. The crystal has no thermal expansion or disorder, which overstates the entropy of sublimation and the pressure. The gas is ideal, with one conformer and any mirror image. Above its melting point the real pressure is the liquid's, which is lower. In a check against measurements, rev-vdW-DF2 met our marks for enthalpies and temperatures, but missed our mark for changes between like compounds. They're mostly halides, carbonyls, cyclopentadienyls and β-diketonates, with no amide or alkoxide. Some vibrations, single points and gases' shapes were redone after its first scores. On 69 measured crystals the enthalpy's mean error was 13% in rev-vdW-DF2, 13% in r²SCAN-D4, 19% in r²SCAN+rVV10 and 11% in PBE0-D4, with biases of +8%, +3%, +17% and +3%. Part of that is the measurements', as two of one compound differ by 13% on average, in the 39 that have several. In rev-vdW-DF2 the change between 92 like pairs was off by 14 kJ/mol (81% of its mean size), with the right sign in 40 of the 53 changes of 10 kJ/mol or more. On 29, the kelvins at which a measured pressure is reached were off by 8%, 12%, 8% and 12%, in that order of methods, and the pressures by a mean 1.0, 1.6, 1.0 and 1.7 powers of ten. For the 16 metal-organics, hypothetical packings included, log10 of the calculated pressure over the measured one averaged +1.2, +1.9, +0.1 and +2.4, and 9 M(acac)3's entropies of sublimation were 12 to 20% too high, which r²SCAN+rVV10's high enthalpies offset. Hypothetical packings were off by 24% in 25 enthalpies and 15% in 6 temperatures, in rev-vdW-DF2. The worst temperature, ZrBr4's, was off by -44%."], "members": [{"member": "Ga2(C4H7O3)2(Me)4 (C4H7O3 is COC(=O)C(C)[O-]; Me is [CH3-]) in P2_1, COD 4065751", "rev-vdW-DF2": 364.0, "r²SCAN-D4": 350.0, "r²SCAN+rVV10": 391.0, "PBE0-D4": 339.0}, {"member": "Ga2(C4H7O3)2(Me)4 (C4H7O3 is COC(=O)C(C)[O-]; Me is [CH3-]) in P2_1/c, COD 1542282", "rev-vdW-DF2": 403.0, "r²SCAN-D4": 391.0, "r²SCAN+rVV10": 434.0, "PBE0-D4": 381.0}, {"member": "Ga2(mmp)2(Me)4 (mmp is COCC(C)(C)[O-]; Me is [CH3-]) in P2_1/c, hypothetical, packed as its analogue in COD 4339028", "rev-vdW-DF2": 382.0, "r²SCAN-D4": 356.0, "r²SCAN+rVV10": 405.0, "PBE0-D4": 339.0}, {"member": "Ga2(C6H14NO)2(Me)4 (C6H14NO is CC(C)N([O-])C(C)C; Me is [CH3-]) in P-1, hypothetical, packed as its analogue in COD 7013677", "rev-vdW-DF2": 414.0, "r²SCAN-D4": 374.0, "r²SCAN+rVV10": 429.0, "PBE0-D4": 359.0}, {"member": "Ga2(C7H17N2O)2(Me)4 (C7H17N2O is CN(C)CC([O-])CN(C)C; Me is [CH3-]) in P-1, hypothetical, packed as its analogue in COD 4339029", "rev-vdW-DF2": 387.0, "r²SCAN-D4": 386.0, "r²SCAN+rVV10": 428.0, "PBE0-D4": 364.0}, {"member": "Ga2(C4H11OSi)2(CH2SiMe3)4 (C4H11OSi is C[Si](C)(C)C[O-]; CH2SiMe3 is C[Si](C)(C)[CH2-]) in P-1, COD 2001513", "rev-vdW-DF2": 464.0, "r²SCAN-D4": 398.0, "r²SCAN+rVV10": 447.0, "PBE0-D4": 406.0}], "agreement": {"margin": 5.0, "all methods": {"on_each_member's_sign": {"agree": 6, "disagree": 0}, "on_each_pair's_order": {"agree": 10, "disagree": 2, "too_close_to_tell": 3}}, "r²SCAN-D4 against rev-vdW-DF2": {"on_each_member's_sign": {"agree": 6, "disagree": 0}, "on_each_pair's_order": {"agree": 11, "disagree": 2, "too_close_to_tell": 2}, "mean_difference": -26.5, "mean_absolute_difference_as_percent_of_the_mean_size": 6.6, "mean_absolute_difference_in_changes_between_members_as_percent_of_their_mean_size": 68.8}, "r²SCAN+rVV10 against rev-vdW-DF2": {"on_each_member's_sign": {"agree": 6, "disagree": 0}, "on_each_pair's_order": {"agree": 12, "disagree": 0, "too_close_to_tell": 3}, "mean_difference": 20.0, "mean_absolute_difference_as_percent_of_the_mean_size": 6.4, "mean_absolute_difference_in_changes_between_members_as_percent_of_their_mean_size": 55.9}, "PBE0-D4 against rev-vdW-DF2": {"on_each_member's_sign": {"agree": 6, "disagree": 0}, "on_each_pair's_order": {"agree": 11, "disagree": 1, "too_close_to_tell": 3}, "mean_difference": -37.7, "mean_absolute_difference_as_percent_of_the_mean_size": 9.4, "mean_absolute_difference_in_changes_between_members_as_percent_of_their_mean_size": 48.0}}}]}